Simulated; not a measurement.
{"formula": "Cs2As2Te5", "space_group": "P-1", "property": "Bader charges", "method": {"name": "r²SCAN+rVV10, with Bader's analysis of the density", "program": "our DFT code", "known_error": "In our tests on over 100 crystals, our DFT code's and VASP's mean charges of an element differed by 0.01 e in the median, and by about 0.3 e at most, in perchlorates, where our DFT code's match a calculation with all the electrons."}, "notes": ["Sites are numbered by element in the order of the structure's list, and are given only where an element's atoms differ by 0.05 e or more.", "A Bader charge is not an oxidation state: in a salt it's usually smaller, and in an alloy it also counts how the atoms share the space.", "Our own script averages the atoms' charges, and gives any maximum of the density on a bond between two like atoms of a non-metal or metalloid to those atoms.", "The values leave out spin–orbit coupling."], "caution": "The crystal's structure or ground state is in some doubt; see the notes after the results.", "structure": {"cell": {"a": 6.649, "b": 7.707, "c": 8.077, "alpha": 71.96, "beta": 63.33, "gamma": 83.86}, "sites": [["Cs", "2i", 0.3784, 0.1443, 0.2384], ["As", "2i", 0.1208, 0.3243, 0.6672], ["Te", "1a", 0, 0, 0], ["Te", "2i", 0.1199, 0.5956, 0.8003], ["Te", "2i", 0.2853, 0.6386, 0.3144]], "relaxed_in": "r²SCAN+rVV10", "starting_structure": "a calculated one from the Alexandria database"}, "values": {"mean_charges_e": {"Cs": 0.78, "As": 0.05, "Te": -0.33}, "charges_of_unlike_sites_e": {"Te1": -0.7, "Te2": -0.13, "Te3": -0.35}, "mean_basin_volumes_Å3": {"Cs": 40.4, "As": 27.0, "Te": 42.8}}, "ground_state": {"method": "r²SCAN+rVV10", "program": "our DFT code", "energy_above_hull_meV_per_atom": 93, "magnetic_order": "none"}, "notes_on_the_results": {"notes": ["The remaining notes are on the crystal's structure and ground state.", "In r²SCAN+rVV10, a gap as narrow as this crystal's is often half the real one, or less."]}, "run_times": {"this_property": ["Our DFT code, r²SCAN+rVV10 single point with Bader charges (9 atoms, 120 k-points): 22 s on 16 vCPUs (Intel Xeon)."]}}